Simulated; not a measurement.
{"formula": "LaHO", "space_group": "P4/nmm", "property": "phonon spectrum", "method": {"name": "harmonic phonons by finite displacements in r²SCAN", "program": "The DFT code for the forces and phonopy 4.13 for the interpolation, with our own scripts for the force constants and sums", "known_error": "In our tests of r²SCAN on insulators without moments, the highest optical frequency at Γ, without any longitudinal shift, was typically 1.3% from the measured one (91 crystals) and the entropy at 298 K 1.2% (62), with nine in ten within about 6 and 4%, but one soft polar mode was 30% too low."}, "notes": ["The force constants are from frozen waves at 6 distinct wavevectors, on a superlattice that is at least 11 Å across.", "The LO–TO splitting is from Born charges and ε∞ found by perturbation theory with r²SCAN.", "The optical frequencies at Γ are without the shift of the longitudinal modes.", "The sums over the modes are given whether or not the crystal survives to each temperature, and leave out anharmonicity and thermal expansion.", "An instability between the calculated wavevectors could be missed, as could a weak one to a uniform strain.", "The Debye temperature is that of a Debye spectrum with the same mean frequency, and can lie far from the usual one, which rests on the sound waves.", "The dispersion's lines are in the reciprocal axes of the conventional cell, and run from Γ up to the wave that doubles the primitive cell. A point with * is interpolated, which is least sure for the lowest branches, and can make a real mode imaginary. At ζ = 0 the longitudinal modes have their shift for that direction.", "The remaining notes are on the crystal's structure and ground state.", "The gap in r²SCAN is typically 20 to 30% too narrow, by our tests."], "values": {"has_imaginary_modes": false, "highest_frequency_cm-1": 1076, "optical_frequencies_at_gamma_cm-1": [90, 94, 98, 98, 111, 111, 122, 122, 122, 127, 129, 129, 131, 137, 161, 163, 168, 168, 215, 215, 215, 215, 247, 247, 254, 265, 274, 274, 277, 283, 288, 294, 294, 301, 301, 313, 321, 326, 326, 362, 411, 411, 427, 429, 430, 711, 711, 742, 742, 787, 787, 815, 818, 818, 824, 860, 864, 894, 917, 917, 928, 943, 950, 950, 973, 973, 996, 1012, 1014], "highest_longitudinal_frequency_at_gamma_cm-1": 1071, "frequencies_at_zone_boundary_cm-1": {"X": [58, 58, 65, 65, 106, 106, 110, 110, 112, 112, 113, 113, 126, 126, 136, 136, 148, 148, 171, 171, 191, 191, 202, 202, 252, 252, 258, 258, 267, 267, 270, 270, 278, 278, 290, 290, 318, 318, 329, 329, 368, 368, 383, 383, 415, 415, 446, 446, 727, 727, 742, 742, 785, 785, 835, 835, 836, 836, 888, 888, 904, 904, 940, 940, 946, 946, 962, 962, 996, 996, 1004, 1004], "Z": [76, 76, 89, 90, 90, 91, 91, 91, 94, 98, 104, 104, 124, 133, 134, 146, 152, 152, 172, 172, 180, 195, 195, 204, 224, 252, 252, 268, 278, 281, 289, 289, 291, 291, 299, 310, 310, 325, 328, 328, 364, 390, 399, 417, 417, 431, 450, 477, 705, 705, 751, 751, 781, 781, 813, 815, 815, 817, 876, 900, 917, 924, 924, 935, 943, 953, 953, 964, 964, 1005, 1008, 1076], "R": [82, 82, 90, 90, 96, 96, 98, 98, 106, 106, 112, 112, 131, 131, 139, 139, 150, 150, 166, 166, 180, 180, 195, 195, 257, 257, 271, 271, 272, 272, 276, 276, 291, 291, 296, 296, 320, 320, 329, 329, 389, 389, 417, 417, 421, 421, 449, 449, 721, 721, 743, 743, 785, 785, 795, 795, 837, 837, 893, 893, 907, 907, 932, 932, 942, 942, 949, 949, 991, 991, 1047, 1047], "M": [83, 83, 86, 86, 86, 86, 91, 91, 121, 121, 124, 124, 142, 142, 147, 147, 150, 150, 167, 167, 178, 178, 188, 188, 241, 241, 249, 249, 269, 269, 271, 271, 288, 288, 291, 291, 301, 301, 336, 336, 357, 357, 395, 395, 397, 397, 468, 468, 706, 706, 760, 760, 764, 764, 821, 821, 868, 868, 879, 879, 913, 913, 928, 928, 951, 951, 966, 966, 995, 995, 1004, 1004], "A": [92, 92, 92, 92, 94, 94, 100, 100, 119, 119, 121, 121, 126, 126, 137, 137, 156, 156, 168, 168, 178, 178, 184, 184, 252, 252, 254, 254, 262, 262, 281, 281, 288, 288, 312, 312, 319, 319, 333, 333, 398, 398, 407, 407, 410, 410, 462, 462, 705, 705, 761, 761, 768, 768, 792, 792, 864, 864, 887, 887, 915, 915, 922, 922, 953, 953, 958, 958, 964, 964, 1048, 1048]}, "dispersion_cm-1": {"(ζ, 0, 0)": {"ζ = 0": [0, 0, 0, 90, 94, 98, 98, 111, 111, 122, 122, 122, 127, 129, 129, 131, 137, 161, 163, 168, 168, 215, 215, 215, 215, 247, 254, 255, 265, 274, 277, 283, 288, 294, 294, 301, 301, 313, 321, 324, 326, 362, 411, 411, 423, 427, 429, 430, 711, 711, 742, 787, 787, 813, 815, 818, 824, 860, 864, 894, 906, 917, 928, 940, 943, 950, 950, 973, 973, 996, 1012, 1014], "ζ = 1/4*": [31, 33, 57, 79, 96, 100, 103, 105, 111, 118, 120, 124, 128, 128, 129, 135, 148, 156, 162, 167, 175, 208, 209, 210, 228, 252, 254, 257, 265, 267, 276, 282, 285, 286, 288, 293, 308, 323, 327, 327, 336, 365, 398, 403, 411, 423, 439, 441, 713, 722, 744, 759, 784, 802, 821, 822, 843, 854, 863, 896, 902, 922, 925, 936, 950, 950, 954, 970, 979, 998, 1010, 1010], "ζ = 1/2": [58, 58, 65, 65, 106, 106, 110, 110, 112, 112, 113, 113, 126, 126, 136, 136, 148, 148, 171, 171, 191, 191, 202, 202, 252, 252, 258, 258, 267, 267, 270, 270, 278, 278, 290, 290, 318, 318, 329, 329, 368, 368, 383, 383, 415, 415, 446, 446, 727, 727, 742, 742, 785, 785, 835, 835, 836, 836, 888, 888, 904, 904, 940, 940, 946, 946, 962, 962, 996, 996, 1004, 1004]}, "(ζ, ζ, 0)": {"ζ = 0": [0, 0, 0, 90, 94, 98, 98, 111, 111, 122, 122, 122, 127, 129, 129, 131, 137, 161, 163, 168, 168, 215, 215, 215, 215, 247, 254, 255, 265, 274, 277, 283, 288, 294, 294, 301, 301, 313, 321, 324, 326, 362, 411, 411, 423, 427, 429, 430, 711, 711, 742, 787, 787, 813, 815, 818, 824, 860, 864, 894, 906, 917, 928, 940, 943, 950, 950, 973, 973, 996, 1012, 1014], "ζ = 1/4*": [45, 45, 80, 86, 88, 96, 101, 110, 111, 112, 117, 121, 123, 133, 136, 154, 154, 154, 155, 169, 169, 200, 204, 205, 235, 245, 254, 259, 266, 269, 269, 276, 279, 287, 291, 300, 301, 318, 330, 331, 348, 370, 381, 395, 401, 419, 450, 458, 711, 726, 746, 747, 779, 792, 819, 834, 840, 860, 865, 899, 902, 914, 926, 942, 946, 952, 960, 967, 984, 1000, 1004, 1010], "ζ = 1/2": [83, 83, 86, 86, 86, 86, 91, 91, 121, 121, 124, 124, 142, 142, 147, 147, 150, 150, 167, 167, 178, 178, 188, 188, 241, 241, 249, 249, 269, 269, 271, 271, 288, 288, 291, 291, 301, 301, 336, 336, 357, 357, 395, 395, 397, 397, 468, 468, 706, 706, 760, 760, 764, 764, 821, 821, 868, 868, 879, 879, 913, 913, 928, 928, 951, 951, 966, 966, 995, 995, 1004, 1004]}, "(0, 0, ζ)": {"ζ = 0": [0, 0, 0, 90, 94, 98, 98, 111, 111, 122, 122, 122, 128, 129, 129, 131, 137, 162, 163, 168, 168, 215, 215, 215, 216, 247, 247, 255, 265, 274, 274, 277, 283, 294, 294, 301, 301, 313, 321, 326, 326, 362, 411, 411, 415, 427, 429, 482, 711, 711, 742, 742, 787, 787, 815, 818, 818, 824, 864, 894, 917, 917, 920, 928, 943, 950, 950, 973, 973, 1012, 1014, 1071], "ζ = 1/4*": [45, 45, 74, 90, 94, 96, 96, 102, 102, 109, 116, 118, 118, 123, 133, 135, 135, 167, 171, 171, 174, 207, 207, 208, 220, 250, 250, 260, 275, 280, 282, 282, 290, 292, 292, 305, 305, 323, 327, 327, 337, 371, 411, 414, 414, 429, 441, 479, 708, 709, 747, 747, 784, 784, 816, 816, 816, 818, 870, 897, 918, 920, 920, 932, 944, 952, 952, 968, 968, 1010, 1011, 1074], "ζ = 1/2": [76, 76, 89, 90, 90, 91, 91, 91, 94, 98, 104, 104, 124, 133, 134, 146, 152, 152, 172, 172, 180, 195, 195, 204, 224, 252, 252, 268, 278, 281, 289, 289, 291, 291, 299, 310, 310, 325, 328, 328, 364, 390, 399, 417, 417, 431, 450, 477, 705, 705, 751, 751, 781, 781, 813, 815, 815, 817, 876, 900, 917, 924, 924, 935, 943, 953, 953, 964, 964, 1005, 1008, 1076]}}, "density_of_states": {"bin_width_cm-1": 100, "percent_of_modes": [8, 24, 17, 10, 7, 0, 0, 9, 7, 14, 3]}, "mean_frequency_cm-1": 445, "mean_frequency_by_element_cm-1": {"La": 137, "O": 330, "H": 869}, "debye_temperature_of_the_mean_frequency_K": 853, "widest_gap_cm-1": 223, "branch_groups": [{"branches": 48, "range_cm-1": [0, 482], "kinetic_energy_percent": {"La": 50, "O": 49}}, {"branches": 24, "range_cm-1": [705, 1076], "kinetic_energy_percent": {"H": 98}}], "zero_point_energy_meV_per_atom": 82.7, "vibrational_free_energy_meV_per_atom": {"50 K": 83, "100 K": 81, "200 K": 71, "298 K": 55, "600 K": -28, "1000 K": -190}, "vibrational_entropy_J_per_K_mol_atoms": {"50 K": 1.5, "100 K": 5.4, "200 K": 13.0, "298 K": 19.1, "600 K": 32.9, "1000 K": 44.6}, "isochoric_heat_capacity_J_per_K_mol_atoms": {"50 K": 3.4, "100 K": 8.1, "200 K": 13.7, "298 K": 17.1, "600 K": 21.9, "1000 K": 23.7}, "isochoric_specific_heat_at_298_K_J_per_g_K": 0.328, "mean_on_site_force_constant_N_per_m": {"La": 186, "O": 113, "H": 46}, "rms_displacement_along_one_axis_at_298_K_Å": {"La": 0.068, "O": 0.085, "H": 0.15}, "rms_displacement_along_one_axis_at_0_K_Å": {"La": 0.032, "O": 0.06, "H": 0.141}, "rms_displacement_by_axis_at_298_K_Å": {"La": {"c": 0.069, "perpendicular to c": 0.068}, "O": {"c": 0.088, "perpendicular to c": 0.084}, "H": {"c": 0.147, "perpendicular to c": 0.152}}}, "structure": {"origin_choice": 2, "cell": {"a": 8.074, "c": 5.713}, "sites": [["La", "2a", 0.75, 0.25, 0], ["La", "2c", 0.25, 0.25, 0.0581], ["La", "4e", 0, 0, 0.5], ["O", "8i", 0.25, 0.5139, 0.2588], ["H", "8i", 0.25, 0.0189, 0.7572]], "relaxed_in": "r²SCAN", "starting_structure": "a calculated one from the Materials Project"}, "ground_state": {"method": "r²SCAN", "program": "dft", "energy_above_hull_meV_per_atom": 0, "magnetic_order": "none"}, "notes_on_the_results": {"notes": ["The zone's boundary is listed only where a wave doubles the cell. The softest mode there has 93% of its kinetic energy on La, and moves the atoms mostly perpendicular to c. La moves furthest."]}, "run_times": {"this_property": ["r²SCAN single point (24 atoms, 64 k-points): 24 s on 4 vCPUs (AMD EPYC).", "r²SCAN single point, 55 runs: from 15 s (24 atoms, 64 k-points) to 50 s (48 atoms, 32 k-points) on 16 vCPUs (AMD EPYC), summing to 27 min.", "r²SCAN DFPT permittivity and Born charges with their ground state (24 atoms, 48 k-points, further k-points of its own for the field's response): 18 s on 16 vCPUs (AMD EPYC).", "phonopy, phonon spectrum and thermal properties from given force constants (24 atoms): 6 s on 4 vCPUs (Intel Xeon).", "phonopy, phonon density of states from given force constants (24 atoms): 2 s on 4 vCPUs (Intel Xeon).", "phonopy, phonon dispersion from given force constants (24 atoms): 2 s on 4 vCPUs (Intel Xeon).", "Together these used 7.4 vCPU-hours."]}}